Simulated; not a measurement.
{"series": "Fluorite oxides with 4 Gd on cation sites and 2 anion vacancies, in a cell of 32 formula units, stress-free", "what_changes": "the host", "about": "These values are gathered from the members' own records, and the series may have further members that aren't given here. A pair of members is compared in the methods that have both. The methods disagree on it if two put it in opposite orders, each by more than any stated margin, and it's otherwise too close to tell if one is within that margin. Signs are counted likewise. A percentage is null where the mean size is within the margin. Agreement between methods doesn't show that they're right.", "quantities": [{"quantity": "the monoclinic (P2₁/c) phase's energy over the polar phase's, in meV per formula unit"}, {"quantity": "the tetragonal (P4₂/nmc) phase's energy over the polar phase's, in meV per formula unit"}, {"quantity": "the polar phase's gap, in eV", "methods_and_checks": ["DFT, from structures that the learned potential PET-MAD proposed. Each semilocal functional has its own relaxations, and any other method is a single point on those of r²SCAN+rVV10. The gap counts a defect's level. The nearest checks against measurements follow. The HSE06 gap, against a film of Hf0.5Zr0.5O2: 6% too high on 1 value (mark 10%). This met our marks."], "members": [{"member": "Hf0.5Zr0.5O2", "r²SCAN+rVV10": 4.14, "r²SCAN": 4.19, "PBEsol": 3.72, "LDA": 3.71, "HSE06": 5.27}, {"member": "HfO2", "r²SCAN+rVV10": 4.24, "r²SCAN": 4.29, "PBEsol": 3.8, "LDA": 3.79, "HSE06": 5.38}, {"member": "ZrO2", "note": "Its own record lists a doubt. Of two searches for the stress-free polar phase, before any neutral vacancy was added, the less distorted cell was kept, which lay 16% of the way to another phase or variant. The other, at 45%, was 22 meV per formula unit lower in r²SCAN+rVV10.", "r²SCAN+rVV10": 3.91, "r²SCAN": 3.98, "PBEsol": 3.49, "LDA": 3.49, "HSE06": 5.01}, {"member": "Hf0.75Zr0.25O2", "r²SCAN+rVV10": 4.24, "r²SCAN": 4.29, "PBEsol": 3.8, "LDA": 3.79, "HSE06": 5.38}, {"member": "Hf0.25Zr0.75O2", "note": "The polar phase isn't kept in LDA. Its own record lists a doubt. The cell that is listed as the polar phase is strongly distorted, and lies 38% of the way to the tetragonal phase. Of two searches for the stress-free polar phase, before any neutral vacancy was added, the less distorted cell was kept, which lay 38% of the way to another phase or variant. The other, at 43%, was 27 meV per formula unit lower in r²SCAN+rVV10.", "r²SCAN+rVV10": 4.1, "r²SCAN": 4.1, "PBEsol": 3.59, "HSE06": 5.19}], "agreement": {"margin": 0.03, "all methods": {"on_each_member's_sign": {"agree": 5, "disagree": 0}, "on_each_pair's_order": {"agree": 9, "disagree": 0, "too_close_to_tell": 1}}, "r²SCAN against r²SCAN+rVV10": {"on_each_member's_sign": {"agree": 5, "disagree": 0}, "on_each_pair's_order": {"agree": 9, "disagree": 0, "too_close_to_tell": 1}, "mean_difference": 0.044, "mean_absolute_difference_as_percent_of_the_mean_size": 1.1, "mean_absolute_difference_in_changes_between_members_as_percent_of_their_mean_size": 17.5}, "PBEsol against r²SCAN+rVV10": {"on_each_member's_sign": {"agree": 5, "disagree": 0}, "on_each_pair's_order": {"agree": 9, "disagree": 0, "too_close_to_tell": 1}, "mean_difference": -0.446, "mean_absolute_difference_as_percent_of_the_mean_size": 10.8, "mean_absolute_difference_in_changes_between_members_as_percent_of_their_mean_size": 25.0}, "HSE06 against r²SCAN+rVV10": {"on_each_member's_sign": {"agree": 5, "disagree": 0}, "on_each_pair's_order": {"agree": 9, "disagree": 0, "too_close_to_tell": 1}, "mean_difference": 1.12, "mean_absolute_difference_as_percent_of_the_mean_size": 27.1, "mean_absolute_difference_in_changes_between_members_as_percent_of_their_mean_size": 17.5}, "LDA against r²SCAN+rVV10": {"on_each_member's_sign": {"agree": 4, "disagree": 0}, "on_each_pair's_order": {"agree": 5, "disagree": 0, "too_close_to_tell": 1}, "mean_difference": -0.438, "mean_absolute_difference_as_percent_of_the_mean_size": 10.6, "mean_absolute_difference_in_changes_between_members_as_percent_of_their_mean_size": 10.1}}}, {"quantity": "the barrier to uniform reversal by the tetragonal structure, in meV per formula unit"}, {"quantity": "the barrier to uniform reversal across the cation planes, in meV per formula unit"}, {"quantity": "the barrier on the lowest free path found, in meV per formula unit"}, {"quantity": "the polarisation that reverses by the tetragonal structure, in μC/cm²", "methods_and_checks": ["DFT, from structures that the learned potential PET-MAD proposed. Each semilocal functional has its own relaxations, and any other method is a single point on those of r²SCAN+rVV10. The nearest checks against measurements follow, for r²SCAN+rVV10. The polarisation by the tetragonal route, against spontaneous ones inferred from Y-doped HfO2 films: 12% off on 3 values (mark 20%). This met our marks. That polarisation, against √3 times the remanent one of (111) HfO2 films with Ce, Y or Zr: 2.1 times as large on 5 values (mark 20%); the changes are 46% off; 2 of 2 go the right way. This missed our marks. A remanent value counts only the part of a film that is polar and switches."], "members": [{"member": "Hf0.5Zr0.5O2", "note": "No value, as the reversed state relaxed to a structure nearer to the tetragonal phase."}, {"member": "HfO2", "note": "Its own record lists a doubt. In LDA, the reversed state of the route by the tetragonal structure relaxed to a structure nearer to the tetragonal phase.", "r²SCAN+rVV10": 36.9, "r²SCAN": 36.0, "PBEsol": 37.3}, {"member": "ZrO2", "note": "No value, as the reversed state relaxed to a structure nearer to the tetragonal phase."}, {"member": "Hf0.75Zr0.25O2", "note": "Its own record lists a doubt. In LDA, the reversed state of the route by the tetragonal structure relaxed to a structure nearer to the tetragonal phase.", "r²SCAN+rVV10": 36.7, "r²SCAN": 35.7, "PBEsol": 37.1}, {"member": "Hf0.25Zr0.75O2", "note": "No value, as the reversed state relaxed to a structure nearer to the tetragonal phase."}], "agreement": {"margin": 0.3, "all methods": {"on_each_member's_sign": {"agree": 2, "disagree": 0}, "on_each_pair's_order": {"agree": 0, "disagree": 0, "too_close_to_tell": 1}}, "r²SCAN against r²SCAN+rVV10": {"on_each_member's_sign": {"agree": 2, "disagree": 0}, "on_each_pair's_order": {"agree": 0, "disagree": 0, "too_close_to_tell": 1}, "mean_difference": -0.95, "mean_absolute_difference_in_changes_between_members_as_percent_of_their_mean_size": null}, "PBEsol against r²SCAN+rVV10": {"on_each_member's_sign": {"agree": 2, "disagree": 0}, "on_each_pair's_order": {"agree": 0, "disagree": 0, "too_close_to_tell": 1}, "mean_difference": 0.4, "mean_absolute_difference_as_percent_of_the_mean_size": 1.1, "mean_absolute_difference_in_changes_between_members_as_percent_of_their_mean_size": null}}}, {"quantity": "the polarisation that reverses across the cation planes, in μC/cm²", "methods_and_checks": ["DFT, from structures that the learned potential PET-MAD proposed. Each semilocal functional has its own relaxations, and any other method is a single point on those of r²SCAN+rVV10. The nearest checks against measurements follow, for r²SCAN+rVV10. The polarisation by the tetragonal route, against spontaneous ones inferred from Y-doped HfO2 films: 12% off on 3 values (mark 20%). This met our marks. That polarisation, against √3 times the remanent one of (111) HfO2 films with Ce, Y or Zr: 2.1 times as large on 5 values (mark 20%); the changes are 46% off; 2 of 2 go the right way. This missed our marks. A remanent value counts only the part of a film that is polar and switches."], "members": [{"member": "Hf0.5Zr0.5O2", "note": "Its own record lists a doubt. In LDA, the reversed state of the route across the cation planes relaxed to a structure nearer to the tetragonal phase.", "r²SCAN+rVV10": 69.7, "r²SCAN": 70.1, "PBEsol": 69.9}, {"member": "HfO2", "r²SCAN+rVV10": 69.3, "r²SCAN": 69.9, "PBEsol": 69.4, "LDA": 70.2}, {"member": "ZrO2", "note": "No value, as the reversed state relaxed to a structure nearer to the tetragonal phase."}, {"member": "Hf0.75Zr0.25O2", "r²SCAN+rVV10": 69.4, "r²SCAN": 69.9, "PBEsol": 69.5, "LDA": 70.6}, {"member": "Hf0.25Zr0.75O2", "note": "No value, as the reversed state relaxed to a structure nearer to the tetragonal phase."}], "agreement": {"margin": 0.3, "all methods": {"on_each_member's_sign": {"agree": 3, "disagree": 0}, "on_each_pair's_order": {"agree": 0, "disagree": 0, "too_close_to_tell": 3}}, "r²SCAN against r²SCAN+rVV10": {"on_each_member's_sign": {"agree": 3, "disagree": 0}, "on_each_pair's_order": {"agree": 0, "disagree": 0, "too_close_to_tell": 3}, "mean_difference": 0.5, "mean_absolute_difference_as_percent_of_the_mean_size": 0.7, "mean_absolute_difference_in_changes_between_members_as_percent_of_their_mean_size": null}, "PBEsol against r²SCAN+rVV10": {"on_each_member's_sign": {"agree": 3, "disagree": 0}, "on_each_pair's_order": {"agree": 1, "disagree": 0, "too_close_to_tell": 2}, "mean_difference": 0.133, "mean_absolute_difference_as_percent_of_the_mean_size": 0.2, "mean_absolute_difference_in_changes_between_members_as_percent_of_their_mean_size": null}, "LDA against r²SCAN+rVV10": {"on_each_member's_sign": {"agree": 2, "disagree": 0}, "on_each_pair's_order": {"agree": 0, "disagree": 0, "too_close_to_tell": 1}, "mean_difference": 1.05, "mean_absolute_difference_as_percent_of_the_mean_size": 1.5, "mean_absolute_difference_in_changes_between_members_as_percent_of_their_mean_size": null}}}]}